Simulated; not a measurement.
{"formula": "ZnMn4O8", "space_group": "R-3m", "property": "phonon spectrum", "method": {"name": "harmonic phonons by finite displacements in r²SCAN+U", "program": "The DFT code for the forces and phonopy 4.13 for the interpolation, with our own scripts for the force constants and sums", "known_error": "In our tests of r²SCAN on magnetic insulators, mostly with a U, the highest optical frequency at Γ, without any longitudinal shift, was typically 1% from the measured one and at worst 35% (17 crystals), and the entropy, which lacks the spins' part, up to 22% too low (4)."}, "notes": ["The force constants are from frozen waves at 4 distinct wavevectors, on a superlattice that is at least 11 Å across. The softest waves were calculated again with more k-points.", "The sums over the modes are given whether or not the crystal survives to each temperature, and leave out anharmonicity, thermal expansion and the spins' part.", "An instability between the calculated wavevectors could be missed, as could a weak one to a uniform strain.", "The Debye temperature is that of a Debye spectrum with the same mean frequency, and can lie far from the usual one, which rests on the sound waves.", "The dispersion's lines are in the reciprocal axes of the conventional cell, and run from Γ up to the wave that doubles the primitive cell. A point with * is interpolated, which is least sure for the lowest branches, and can make a real mode imaginary. Without the LO–TO splitting, its longitudinal modes may be too low at ζ = 0, and any interpolated point is less sure.", "Wavevectors q are in the reciprocal axes of the conventional cell.", "The remaining notes are on the crystal's structure and ground state.", "In our tests on oxides, the gap in r²SCAN with a U missed measured ones by 0.5 eV on average, and was about as often too wide as too narrow.", "r²SCAN+U can choose the wrong magnetic order, or give one to a crystal that really has none."], "caution": "Some of these results are doubtful; see the notes after them.", "structure": {"cell": {"a": 5.863, "c": 14.855}, "sites": [["Zn", "3a", 0, 0, 0], ["Mn", "3b", 0, 0, 0.5], ["Mn", "9d", 0.5, 0, 0.5], ["O", "6c", 0, 0, 0.2316], ["O", "18h", 0.1503, 0.8497, 0.098]], "relaxed_in": "r²SCAN+U (U = 1.7 eV on Mn)", "starting_structure": "a calculated one from the Alexandria database"}, "values": {"has_imaginary_modes": false, "highest_frequency_cm-1": 640, "optical_frequencies_at_gamma_cm-1": [101, 107, 107, 204, 204, 220, 235, 252, 252, 328, 328, 344, 344, 404, 404, 419, 419, 427, 433, 435, 437, 437, 438, 488, 488, 510, 510, 533, 568, 568, 573, 580, 588, 588, 594, 600], "frequencies_at_zone_boundary_cm-1": {"q = (0, 1/2, 1)": [39, 112, 133, 143, 152, 160, 171, 212, 226, 230, 251, 274, 281, 308, 355, 392, 395, 396, 425, 430, 438, 445, 458, 460, 471, 479, 491, 527, 528, 533, 543, 546, 557, 567, 569, 586, 596, 596, 607], "q = (0, 0, 3/2)": [51, 51, 102, 128, 128, 134, 195, 195, 218, 244, 254, 254, 327, 327, 382, 382, 406, 406, 422, 423, 423, 434, 434, 436, 436, 439, 488, 488, 501, 501, 524, 556, 562, 562, 575, 575, 583, 596, 640], "q = (1/2, 0, 1/2)": [81, 84, 95, 137, 143, 161, 172, 216, 230, 233, 246, 269, 283, 300, 361, 379, 397, 398, 416, 422, 448, 453, 459, 460, 473, 478, 494, 511, 521, 529, 531, 547, 562, 566, 569, 591, 591, 619, 627]}, "dispersion_cm-1": {"(ζ, 0, 0)": {"ζ = 0": [0, 0, 0, 101, 107, 107, 204, 204, 220, 235, 252, 252, 328, 328, 344, 344, 404, 404, 419, 419, 427, 433, 435, 437, 437, 438, 488, 488, 510, 510, 533, 568, 568, 573, 580, 588, 588, 594, 600], "ζ = 3/4*": [75, 86, 114, 116, 134, 145, 189, 193, 228, 234, 251, 253, 312, 330, 365, 381, 396, 398, 416, 427, 436, 442, 443, 449, 457, 482, 482, 499, 508, 516, 524, 548, 558, 566, 570, 583, 591, 613, 625], "ζ = 3/2": [39, 112, 133, 143, 152, 160, 171, 212, 226, 230, 251, 274, 281, 308, 355, 392, 395, 396, 425, 430, 438, 445, 458, 460, 471, 479, 491, 527, 528, 533, 543, 546, 557, 567, 569, 586, 596, 596, 607]}, "(ζ, ζ, 0)": {"ζ = 0": [0, 0, 0, 101, 107, 107, 204, 204, 220, 235, 252, 252, 328, 328, 344, 344, 404, 404, 419, 419, 427, 433, 435, 437, 437, 438, 488, 488, 510, 510, 533, 568, 568, 573, 580, 588, 588, 594, 600], "ζ = 1/3*": [55, 109, 112, 142, 158, 178, 185, 204, 215, 240, 251, 253, 266, 354, 357, 369, 392, 397, 405, 449, 451, 454, 454, 463, 466, 490, 491, 497, 525, 536, 541, 553, 560, 567, 578, 587, 596, 608, 612], "ζ = 1/2": [39, 112, 133, 143, 152, 160, 171, 212, 226, 230, 251, 274, 281, 308, 355, 392, 395, 396, 425, 430, 438, 445, 458, 460, 471, 479, 491, 527, 528, 533, 543, 546, 557, 567, 569, 586, 596, 596, 607]}, "(0, 0, ζ)": {"ζ = 0": [0, 0, 0, 101, 107, 107, 204, 204, 220, 235, 252, 252, 328, 328, 344, 344, 404, 404, 419, 419, 427, 433, 435, 437, 437, 438, 488, 488, 510, 510, 533, 568, 568, 573, 580, 588, 588, 594, 600], "ζ = 3/4*": [38, 38, 85, 108, 117, 117, 199, 199, 219, 241, 253, 253, 327, 327, 361, 361, 406, 406, 421, 421, 425, 433, 436, 436, 438, 438, 487, 487, 507, 507, 527, 559, 563, 563, 583, 583, 586, 597, 621], "ζ = 3/2": [51, 51, 102, 128, 128, 134, 195, 195, 218, 244, 254, 254, 327, 327, 382, 382, 406, 406, 422, 423, 423, 434, 434, 436, 436, 439, 488, 488, 501, 501, 524, 556, 562, 562, 575, 575, 583, 596, 640]}}, "density_of_states": {"bin_width_cm-1": 40, "percent_of_modes": [0, 3, 5, 5, 5, 6, 6, 2, 3, 7, 9, 12, 8, 9, 11, 5, 0]}, "mean_frequency_cm-1": 384, "mean_frequency_by_element_cm-1": {"Zn": 158, "Mn": 294, "O": 458}, "debye_temperature_of_the_mean_frequency_K": 737, "widest_gap_cm-1": 0, "zero_point_energy_meV_per_atom": 71.5, "vibrational_free_energy_meV_per_atom": {"50 K": 71, "100 K": 70, "200 K": 63, "298 K": 49, "600 K": -28, "1000 K": -185}, "vibrational_entropy_J_per_K_mol_atoms": {"50 K": 1.0, "100 K": 3.5, "200 K": 10.2, "298 K": 16.7, "600 K": 31.4, "1000 K": 43.5}, "isochoric_heat_capacity_J_per_K_mol_atoms": {"50 K": 2.1, "100 K": 5.9, "200 K": 13.8, "298 K": 18.5, "600 K": 23.0, "1000 K": 24.2}, "isochoric_specific_heat_at_298_K_J_per_g_K": 0.581, "mean_on_site_force_constant_N_per_m": {"Zn": 123, "Mn": 360, "O": 211}, "rms_displacement_along_one_axis_at_298_K_Å": {"Zn": 0.095, "Mn": 0.075, "O": 0.076}, "rms_displacement_along_one_axis_at_0_K_Å": {"Zn": 0.045, "Mn": 0.039, "O": 0.052}, "rms_displacement_by_axis_at_298_K_Å": {"Zn": {"c": 0.066, "perpendicular to c": 0.106}, "Mn": {"c": 0.098, "perpendicular to c": 0.059}, "O": {"c": 0.081, "perpendicular to c": 0.073}}}, "ground_state": {"method": "r²SCAN+U", "program": "dft", "energy_above_hull_meV_per_atom": 102, "magnetic_order": "antiferromagnetic", "kind_of_order_is_decided_in_this_method": false}, "notes_on_the_results": {"notes": ["With so small a gap the electrons are smeared by 0.15 eV, as a metal's are, which can put some of them across it.", "The band gap in r²SCAN+U is too small for Born charges, so the LO–TO splitting is left out near Γ, and the top of each band of modes may be too low. So may the highest frequency, and any gap between the bands may be too wide or not be real.", "The zone's boundary is listed only where a wave doubles the cell. The softest mode there has 54% of its kinetic energy on Mn, 34% on Zn and 12% on O. Mn moves furthest.", "The spectrum has no gap wider than 6 cm⁻¹.", "The forces are those of its calculated antiferromagnetic order at 0 K.", "The remaining notes are on the crystal's structure and ground state.", "Learned potentials relaxed some other structures of this formula and put them higher, and DFT didn't calculate them, so one may still be lower.", "The magnetic order is undecided, since the lowest states are too close to rank with confidence.", "The gap depends on the order: in r²SCAN+U and on the same k-points, another state, with a net moment of 4.0 μB per formula unit, has no gap."]}, "run_times": {"this_property": ["r²SCAN+U single point, 60 runs (spin-polarised): from 18 s (26 atoms, 200 k-points) to 6.5 min (52 atoms, 196 k-points) on 16 vCPUs, summing to 2.1 h.", "phonopy, phonon spectrum and thermal properties from given force constants (13 atoms): 3 s on 4 vCPUs (AMD EPYC).", "phonopy, phonon density of states from given force constants (13 atoms): 3 s on 4 vCPUs (AMD EPYC).", "phonopy, phonon dispersion from given force constants (13 atoms): 2 s on 4 vCPUs (AMD EPYC).", "Together these used 33 vCPU-hours."]}}